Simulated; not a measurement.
{"formula": "Fe6Pd12N", "space_group": "R-3m", "property": "Bader charges", "method": {"name": "r²SCAN, with Bader's analysis of the density", "program": "our DFT code", "known_error": "In our tests on over 100 crystals, our DFT code's and VASP's mean charges of an element differed by 0.01 e in the median, and by about 0.3 e at most, in perchlorates, where our DFT code's match a calculation with all the electrons."}, "notes": ["Sites are numbered by element in the order of the structure's list, and are given only where an element's atoms differ by 0.05 e or more.", "A Bader charge is not an oxidation state: in a salt it's usually smaller, and in an alloy it also counts how the atoms share the space.", "Our own script averages the atoms' charges, and gives any maximum of the density on a bond between two like atoms of a non-metal or metalloid to those atoms.", "Electrons between the atoms, as in an electride, count as an atom's unless the density has a maximum there.", "The remaining notes are on the crystal's structure and ground state.", "r²SCAN can give a metal moments that are too large, or that the real one lacks, and can choose the wrong order."], "values": {"mean_charges_e": {"Fe": 0.88, "Pd": -0.31, "N": -1.59}, "charges_of_unlike_sites_e": {"Pd1": -0.24, "Pd2": -0.37}, "mean_basin_volumes_Å3": {"Fe": 10.4, "Pd": 15.7, "N": 10.2}}, "structure": {"cell": {"a": 8.175, "c": 13.553}, "sites": [["Fe", "18h", 0.1141, 0.8859, 0.0914], ["Pd", "18h", 0.1119, 0.8881, 0.4178], ["Pd", "18h", 0.1148, 0.8852, 0.7492], ["N", "3a", 0, 0, 0]], "relaxed_in": "r²SCAN", "starting_structure": "a calculated one from the Alexandria database"}, "ground_state": {"method": "r²SCAN", "program": "our DFT code", "energy_above_hull_meV_per_atom": 47, "magnetic_order": "ferromagnetic"}, "run_times": {"this_property": ["Our DFT code, r²SCAN single point with Bader charges (19 atoms, 400 k-points, spin-polarised): 79 s on 16 vCPUs (Intel Xeon)."]}}